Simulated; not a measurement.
{"formula": "Sr2Mn(BO3)2", "space_group": "C2/m", "property": "relaxed structure and formation energy", "method": {"name": "r²SCAN+U (U = 1.7 eV on Mn)", "program": "dft", "known_error": "On oxides and halides with a U in our tests, it missed measured formation enthalpies by 0.03 eV per atom and volumes by 1% on average. Its competing phases and elements may have used any of our builds. Put on one zero, their energies agreed within 0.13 meV per atom in nine of ten, but about one magnetic run in fifty ended in another state."}, "notes": ["A learned potential took the relaxation's first steps, and DFT finished it. No distortion of lower symmetry was looked for, except any that an order of spins or orbitals brings, so the crystal may be unstable against one.", "The hull is built from a list of measured and predicted phases of these elements, in the same method. Most of those were relaxed by a learned potential and then loosely by DFT, which in a few left the potential's cell as it was.", "The energies of the metals with a U, and of O₂, F₂ and Cl₂, each have a shift that is fitted to measured formation enthalpies.", "A label such as O1 counts that element's sites, in the structure's order.", "The formation energy is relative to fcc Sr (ferromagnetic in r²SCAN, unlike the real metal; the moments lower that metal by about 8 meV per Sr atom), Mn's fitted energy, α-rhombohedral B and O₂'s fitted energy.", "Our list of phases has no other structure of this formula, so none was compared.", "Its gap is called direct or indirect in the zone of the magnetic cell, which is twice as large as the crystal's primitive cell and folds its bands.", "In our tests on oxides of divalent Mn or Ni, the gap in r²SCAN with a U was mostly too narrow, by up to 1.8 eV.", "r²SCAN+U can choose the wrong magnetic order, or give one to a crystal that really has none."], "structure": {"cell": {"a": 9.175, "b": 5.186, "c": 6.234, "beta": 118.79}, "sites": [["Sr", "4i", 0.2074, 0, 0.6875], ["Mn", "2a", 0, 0, 0], ["B", "4i", 0.4449, 0, 0.2434], ["O", "4i", 0.2765, 0, 0.1573], ["O", "8j", 0.0322, 0.2708, 0.283]], "relaxed_in": "r²SCAN+U (U = 1.7 eV on Mn)", "before_relaxation": {"source": "a calculated one from the Open Quantum Materials Database", "space_group": "C2/m", "cell": {"a": 9.167, "b": 5.181, "c": 6.208, "beta": 118.78}, "sites": [["Sr", "4i", 0.208, 0, 0.6874], ["Mn", "2a", 0, 0, 0], ["B", "4i", 0.4448, 0, 0.2441], ["O", "4i", 0.2754, 0, 0.1568], ["O", "8j", 0.0326, 0.2697, 0.2842]]}}, "values": {"formation_energy_eV_per_atom": -2.927, "energy_above_hull_meV_per_atom": 0, "band_gap_eV": 3.89, "gap_is_direct": false, "least_direct_gap_eV": 3.91, "density_g_per_cm3": 4.44, "volume_Å3_per_atom": 11.82, "magnetic_order": "antiferromagnetic", "kind_of_order_is_decided_in_this_method": true, "net_moment_μB_per_formula_unit": 0.0, "dimensions_of_bonding": 3, "is_polar": false, "nearest_neighbours_Å": {"B–O": 1.37, "Mn–O": 2.16, "Sr–O": 2.59}, "neighbours": {"Sr": "9 O at 2.59 to 2.75 Å", "Mn": "6 O (4 at 2.16 and 2 at 2.24 Å) [MnO₆ octahedron, angles 81 to 99°]", "B": "3 O (1 at 1.37 and 2 at 1.39 Å)", "O1": "1 B at 1.37 Å, 1 Mn at 2.24 Å (B–O–Mn 177°) and 3 Sr (1 at 2.68 and 2 at 2.75 Å)", "O2": "1 B at 1.39 Å, 1 Mn at 2.16 Å (B–O–Mn 125°) and 3 Sr (1 at 2.59, 1 at 2.65 and 1 at 2.69 Å)"}, "shortest_distances_of_other_pairs_Å": {"Sr–B": 3.01, "Sr–Mn": 3.31, "Sr–Sr": 3.37}, "lowest_mixture_of_other_formulas": [{"formula": "Sr3(BO3)2", "space_group": "R-3c", "share_of_atoms": 0.5, "formation_energy_eV_per_atom": -3.178, "structure_is_from": "the Materials Project"}, {"formula": "SrMnB2O5", "space_group": "Pbca", "share_of_atoms": 0.409, "formation_energy_eV_per_atom": -2.795, "structure_is_by_analogy": true}, {"formula": "MnO", "space_group": "Fm-3m", "share_of_atoms": 0.091, "formation_energy_eV_per_atom": -1.97, "structure_is_from": "the Materials Project"}], "energy_above_that_mixture_meV_per_atom": -16}, "notes_on_the_results": {"notes": ["Through its 9 O, Sr shares faces with 1 Sr and 1 Mn, edges with 4 Sr, 3 Mn and 3 B, and corners with 6 Sr and 3 B. Through its 6 O, Mn shares faces with 2 Sr, edges with 6 Sr, and corners with 6 B. Through its 3 O, B shares edges with 3 Sr, and corners with 3 Sr and 3 Mn.", "The relaxed crystal is itself among the listed phases, one from OQMD.", "Occupations of the d shells' natural orbitals, out of 1 for each spin, with U = 1.7 eV on Mn: Mn, majority 1.00 × 3, 0.99 × 2 and minority 0.10, 0.08, 0.03 × 2, 0.02."]}, "run_times": {"relaxation_and_ground_state": ["The learned potential PET-OMat, first guess at the structure, which DFT may not use (11 atoms): 10 s on 4 vCPUs (AMD EPYC).", "r²SCAN+U single point, 8 runs (spin-polarised): from 9 s (11 atoms, 72 k-points) to 14 s (22 atoms, 36 k-points, light settings) on 4 vCPUs (AMD EPYC), summing to 86 s.", "r²SCAN+U single point, 4 runs (spin-polarised): from 6 s (22 atoms, 36 k-points, light settings) to 18 s (22 atoms, 144 k-points) on 16 vCPUs (AMD EPYC), summing to 42 s.", "r²SCAN+U relaxation (11 atoms, 72 k-points, spin-polarised, 6 steps): 10 s on 16 vCPUs (AMD EPYC).", "r²SCAN+U single point with band energies, 2 runs (22 atoms, 144 k-points, spin-polarised): 23 s (bands at 29 k-points) and 31 s (bands at 145 k-points) on 16 vCPUs (AMD EPYC).", "Together these used 35 vCPU-minutes."]}}